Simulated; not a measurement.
{"formula": "Sr2NpPuO6", "space_group": "P2_1/c", "property": "effective masses", "method": {"name": "r²SCAN without spin–orbit coupling or phonons, as the bare bands' conductivity masses, averaged over each edge's carriers at 300 K", "program": "The DFT code and BoltzTraP2 26.3.1"}, "notes": ["A carrier's mass is the harmonic mean over directions.", "The distance to the next band is the least at one k-point, among the states within 0.1 eV of the edge.", "A density-of-states mass is that of one band with both spins which would hold as many carriers.", "The moments are held in their order, which a real crystal may have lost at 300 K. Another order, even of nearly the same energy, can halve or double a heavy mass.", "In reality an actinide's 5f bands are much changed by spin–orbit coupling and by correlation, which are left out, so the figures for any edge that is made of them are only a rough guide.", "The remaining notes are on the crystal's structure and ground state.", "A partly filled 5f shell has several states in r²SCAN, and a calculation can end in one that is up to 0.1 eV per atom above the lowest, with another gap and another ranking of the magnetic orders.", "The ground state's moments on neptunium and plutonium are the spins alone, without the orbital moments that spin–orbit coupling brings. The real moments on neptunium and plutonium, and their order, may be quite different, or they may vanish.", "r²SCAN puts the filled 5f levels of neptunium and plutonium too high and the empty ones too low, so the real gap may be much wider than r²SCAN's, as it was by 1.5 to 2 eV in our tests of three dioxides.", "r²SCAN can choose the wrong magnetic order, or give one to a crystal that really has none."], "caution": "Some of these results are doubtful; see the notes after them.", "values": {"electron_mass_mₑ": 8.6, "electron_masses_by_direction_mₑ": {"at 8° from c": 5.9, "along b": 6.9, "at 8° from the normal to the bc plane": 30}, "electron_density_of_states_mass_mₑ": 8.3, "effective_density_of_conduction_states_at_300_K_per_cm3": 6e+20, "conduction_bottom_at": "Γ", "distance_to_the_next_conduction_band_of_its_spin_eV": 0.0, "distance_to_the_conduction_bottom_of_the_other_spin_eV": 1.12, "hole_mass_mₑ": 4.8, "hole_masses_by_direction_mₑ": {"at 19° from the normal to the ab plane": 3.9, "along b": 4.3, "at 19° from a": 7.1}, "hole_density_of_states_mass_mₑ": 2.5, "effective_density_of_valence_states_at_300_K_per_cm3": 9.6e+19, "valence_top_at": "Γ", "distance_to_the_next_valence_band_of_its_spin_eV": 0.0, "distance_to_the_valence_top_of_the_other_spin_eV": 2.37}, "structure": {"cell": {"a": 5.984, "b": 6.153, "c": 10.464, "beta": 125.05}, "sites": [["Sr", "4e", 0.2406, 0.0471, 0.7527], ["Np", "2a", 0, 0, 0], ["Pu", "2d", 0.5, 0, 0.5], ["O", "4e", 0.1427, 0.204, 0.4401], ["O", "4e", 0.2478, 0.7008, 0.4472], ["O", "4e", 0.3548, 0.0455, 0.2495]], "relaxed_in": "r²SCAN", "starting_structure": "a calculated one from the Alexandria database"}, "ground_state": {"method": "r²SCAN", "program": "dft", "energy_above_hull_meV_per_atom": 9, "magnetic_order": "ferromagnetic"}, "notes_on_the_results": {"notes": ["The gap of these bands, 0.58 eV, is well under HSE06's, 2.44, so their edges may be other states than the real ones, or have other shapes."], "on_the_method": {"known_error": "We have no test on magnets or on bands as narrow as its electrons' and holes', whose masses depend strongly on the functional, and whose real carriers often hop as small polarons."}}, "run_times": {"this_property": ["r²SCAN single point with band energies, 6 runs (20 atoms, 140 k-points, spin-polarised): from 75 s (bands at 1 k-point) to 4.4 min (bands at 320 k-points) on 16 vCPUs, summing to 17 min.", "BoltzTraP2, band interpolation and Boltzmann transport (20 atoms, 11 bands, 343 irreducible k-points): 5 s on 4 vCPUs (AMD EPYC).", "Together these used 4.4 vCPU-hours."]}}